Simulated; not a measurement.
{"formula": "In2AlCrO6", "space_group": "R3", "property": "Bader charges", "method": {"name": "r²SCAN+U (U = 1 eV on Cr), with Bader's analysis of the density", "program": "our DFT code", "known_error": "In our tests on over 100 crystals, our DFT code's and VASP's mean charges of an element differed by 0.01 e in the median, and by about 0.3 e at most, in perchlorates, where our DFT code's match a calculation with all the electrons."}, "notes": ["A Bader charge is not an oxidation state: in a salt it's usually smaller, and in an alloy it also counts how the atoms share the space.", "Our own script averages the atoms' charges, and gives any maximum of the density on a bond between two like atoms of a non-metal or metalloid to those atoms.", "The remaining notes are on the crystal's structure and ground state.", "In our tests on oxides, the gap in r²SCAN with a U missed measured ones by 0.5 eV on average, and was about as often too wide as too narrow.", "r²SCAN+U can choose the wrong magnetic order, or give one to a crystal that really has none."], "caution": "The crystal's structure or ground state is in some doubt; see the notes after the results.", "structure": {"cell": {"a": 5.201, "c": 13.564}, "sites": [["In", "3a", 0, 0, 0], ["In", "3a", 0, 0, 0.5], ["Al", "3a", 0, 0, 0.2175], ["Cr", "3a", 0, 0, 0.7161], ["O", "9b", 0.0572, 0.3388, 0.2875], ["O", "9b", 0.0652, 0.7106, 0.7908]], "relaxed_in": "r²SCAN+U (U = 1 eV on Cr)", "starting_structure": "a calculated one from the Alexandria database"}, "values": {"mean_charges_e": {"In": 1.96, "Al": 2.59, "Cr": 1.88, "O": -1.4}, "mean_basin_volumes_Å3": {"In": 11.7, "Al": 3.3, "Cr": 7.7, "O": 11.9}}, "ground_state": {"method": "r²SCAN+U", "program": "our DFT code", "energy_above_hull_meV_per_atom": 53, "magnetic_order": "ferromagnetic", "kind_of_order_is_decided_in_this_method": false}, "notes_on_the_results": {"notes": ["The remaining notes are on the crystal's structure and ground state.", "The magnetic order is undecided, since the lowest states are too close to rank with confidence.", "The gap depends on the order: in r²SCAN+U and on the same k-points, another state, with opposed spins and no net moment, has a gap that is 0.16 eV wider."]}, "run_times": {"this_property": ["Our DFT code, r²SCAN+U single point with Bader charges (10 atoms, 8×8×8 k-mesh, spin-polarised): 26 s on 16 vCPUs (AMD EPYC)."]}}